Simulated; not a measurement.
{"formula": "Sr3B2N4", "space_group": "Pm-3m", "property": "effective masses", "method": {"name": "r²SCAN without spin–orbit coupling or phonons, as the bare bands' conductivity masses, averaged over each edge's carriers at 300 K", "program": "The DFT code and BoltzTraP2 26.3.1", "known_error": "In our tests against HSE06 with spin–orbit coupling, r²SCAN's mean masses were 8% off for the electrons of 12 semiconductors and 13% off for the holes of nine, which were mostly too light."}, "notes": ["The distance to the next band is the least at one k-point, among the states within 0.1 eV of the edge.", "The calculated cell is nearly 2 copies of a smaller one. That folds the bands, so the next band can be the same one, brought from another wavevector.", "The remaining notes are on the crystal's structure and ground state.", "The gap in r²SCAN is typically 20 to 30% too narrow, by our tests."], "caution": "The crystal's structure or ground state is in some doubt; see the notes after the results.", "structure": {"cell": {"a": 7.635}, "sites": [["Sr", "1a", 0, 0, 0], ["Sr", "8g", 0.263, 0.263, 0.263], ["B", "3c", 0, 0.5, 0.5], ["B", "3d", 0.5, 0, 0], ["N", "6e", 0.325, 0, 0], ["N", "6f", 0.1753, 0.5, 0.5]], "relaxed_in": "r²SCAN", "starting_structure": "a calculated one from the Materials Project"}, "values": {"electron_mass_mₑ": 0.4, "electron_density_of_states_mass_mₑ": 0.4, "effective_density_of_conduction_states_at_300_K_per_cm3": 6.3e+18, "distance_to_the_next_conduction_band_eV": 1.0, "hole_mass_mₑ": 1.0, "hole_density_of_states_mass_mₑ": 2.0, "effective_density_of_valence_states_at_300_K_per_cm3": 6.9e+19, "distance_to_the_next_valence_band_eV": 0.0}, "ground_state": {"method": "r²SCAN", "program": "dft", "energy_above_hull_meV_per_atom": 7, "magnetic_order": "none"}, "notes_on_the_results": {"notes": ["Three bands meet at the valence top.", "The remaining notes are on the crystal's structure and ground state.", "The crystal lies 7 meV per atom above another structure of this formula, one from OQMD in space group P2_12_12_1."]}, "run_times": {"this_property": ["r²SCAN single point with band energies, 2 runs (27 atoms, 3×3×3 k-mesh): 11 s (bands at 10 k-points) and 15 s (bands at 14 k-points) on 4 vCPUs (AMD EPYC).", "r²SCAN single point with band energies, 4 runs (27 atoms, 3×3×3 k-mesh): from 8 s (bands at 24 k-points) to 23 s (bands at 320 k-points) on 16 vCPUs (AMD EPYC), summing to 63 s.", "BoltzTraP2, band interpolation and Boltzmann transport (27 atoms, 4 bands, 76 irreducible k-points): 5 s on 4 vCPUs (AMD EPYC).", "Together these used 19 vCPU-minutes."]}}